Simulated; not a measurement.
{"formula": "SrPdP6", "space_group": "C2/m", "property": "band gap", "method": {"name": "HSE06, without phonons or spin–orbit coupling, but for the values that name the coupling", "program": "dft", "known_error": "In our tests on nine compounds of Pd, Pt or Ir without moments, none an oxide, fluoride or chloride, HSE06 missed the measured gap by 0.3 eV on average, either way."}, "notes": ["HSE06's band edges were sought on its k-mesh, at points where the ground state's bands lie at or near their edges, and where its own levels pointed to a narrower gap. So a place that symmetry doesn't fix is usually taken from those bands, and is only rough.", "Coordinates of k are in the reciprocal axes of the conventional cell."], "values": {"band_gap_eV": 0.53, "gap_type": "indirect", "valence_top_at": "zone-boundary point k = (0, 1, 0)", "conduction_bottom_at": "near k = (0, 0.61, 0.5)", "least_direct_gap_eV": 0.79, "least_direct_gap_at": "near k = (0, 0.67, 0.5)", "band_gap_with_spin_orbit_eV": 0.53}, "structure": {"cell": {"a": 8.29, "b": 8.057, "c": 6.165, "beta": 122.62}, "sites": [["Sr", "2a", 0, 0, 0], ["Pd", "2c", 0, 0, 0.5], ["P", "4i", 0.479, 0, 0.8045], ["P", "8j", 0.2444, 0.3031, 0.3285]], "relaxed_in": "r²SCAN", "starting_structure": "a calculated one from the Alexandria database"}, "ground_state": {"method": "r²SCAN", "program": "dft", "energy_above_hull_meV_per_atom": 120, "band_gap_eV": 0.26, "magnetic_order": "none"}, "notes_on_the_results": {"notes": ["Spin–orbit coupling doesn't change the gap in r²SCAN on this structure, and so is taken not to change HSE06's."]}, "run_times": {"this_property": ["HSE06 single point with band energies, 3 runs (8 atoms, 80 k-points): from 13 s (bands at 7 k-points) to 21 s (bands at 8 k-points) on 16 vCPUs (AMD EPYC), summing to 49 s.", "r²SCAN+SOC single point with band energies (8 atoms, 80 k-points, with a search for the band edges over many further k-points): 13 s on 16 vCPUs (AMD EPYC).", "Together these used 17 vCPU-minutes.", "Of these, the runs added for a study of the band edges with spin–orbit coupling (methods run: r²SCAN+SOC) used 3.5 vCPU-minutes.", "A calculation may also rest on runs that weren't added for it."]}}